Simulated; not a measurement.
{"formula": "TlAgMn2Br6", "space_group": "C2/c", "property": "Bader charges", "method": {"name": "r²SCAN+U+rVV10 (U = 1.7 eV on Mn), with Bader's analysis of the density", "program": "our DFT code", "known_error": "In our tests on over 100 crystals, our DFT code's and VASP's mean charges of an element differed by 0.01 e in the median, and by about 0.3 e at most, in perchlorates, where our DFT code's match a calculation with all the electrons."}, "notes": ["Sites are numbered by element in the order of the structure's list, and are given only where an element's atoms differ by 0.05 e or more.", "A Bader charge is not an oxidation state: in a salt it's usually smaller, and in an alloy it also counts how the atoms share the space.", "Our own script averages the atoms' charges, and gives any maximum of the density on a bond between two like atoms of a non-metal or metalloid to those atoms.", "The values leave out spin–orbit coupling.", "The remaining notes are on the crystal's structure and ground state.", "In our tests on five chlorides and bromides, the gap in r²SCAN with a U was up to 1.5 eV too narrow.", "r²SCAN+U+rVV10 can choose the wrong magnetic order, or give one to a crystal that really has none."], "caution": "The crystal's structure or ground state is in some doubt; see the notes after the results.", "structure": {"cell": {"a": 14.453, "b": 12.238, "c": 7.691, "beta": 111.07}, "sites": [["Tl", "4e", 0, 0.1536, 0.25], ["Ag", "4e", 0, 0.7937, 0.25], ["Mn", "8f", 0.1889, 0.4372, 0.229], ["Br", "8f", 0.1259, 0.0543, 0.6579], ["Br", "8f", 0.1427, 0.2603, 0.058], ["Br", "8f", 0.122, 0.4097, 0.4931]], "relaxed_in": "r²SCAN+U+rVV10 (U = 1.7 eV on Mn)", "starting_structure": "a calculated one from the Alexandria database"}, "values": {"mean_charges_e": {"Tl": 0.7, "Ag": 0.51, "Mn": 1.32, "Br": -0.64}, "charges_of_unlike_sites_e": {"Br1": -0.64, "Br2": -0.6, "Br3": -0.68}, "mean_basin_volumes_Å3": {"Tl": 30.3, "Ag": 24.0, "Mn": 15.3, "Br": 38.3}}, "ground_state": {"method": "r²SCAN+U+rVV10", "program": "our DFT code", "energy_above_hull_meV_per_atom": 104, "magnetic_order": "antiferromagnetic"}, "notes_on_the_results": {"notes": ["The remaining notes are on the crystal's structure and ground state.", "The crystal's relaxation moved far from the starting structure."]}, "run_times": {"this_property": ["Our DFT code, r²SCAN+U+rVV10 single point with Bader charges (20 atoms, 75 k-points, spin-polarised): 2.0 min on 16 vCPUs (Intel Xeon)."]}}